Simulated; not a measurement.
{"case": "In in place of Ge or Si at the interface of Si₀.₅Ge₀.₅ on Si(111)", "method": "The results below are calculated by density functional theory, and not measured. Each follows the name of its functional. The learned potential PET-MAD relaxed 258 starting structures. From its lowest and displacements of the best, r²SCAN in our DFT code (PAW, 500 eV, Gaussian smearing of 0.1 eV) relaxed 31 to 0.02 eV/Å on a shifted 3×3 k-mesh, and gave the listed sites' values on 9×9. The cell keeps the clean superlattice's size. HSE06, also in our DFT code, ran on the whole cell at r²SCAN's structures. Its value is its difference from r²SCAN on 3×3, added to r²SCAN's. Taking that on 2×2 instead moves the energies and shifts that are given by up to 0.03 eV. Band edges are the bulk crystal's in the same functional, placed in the cell by the potential at its atoms. For the lower density, only each region's lowest site, and any undistorted rival of a distorted one, were relaxed again by r²SCAN in a wider cell, with spin where they had it and values on 4×4. The meshes leave a change of under about 0.03 eV between the densities unresolved. A site has spin only where a moment is given. Nothing has spin–orbit coupling.", "check_against_measurements": "Eight partition energies, of B, P and As between Si or Ge and SiGe and of Be and Zn at junctions on GaAs and InP, were compared with values worked out from measured concentrations, after scaling to the measured alloy where that differed. r²SCAN had the preferred side right in all eight and missed them by 0.05 eV (root mean square), and HSE06 by 0.07 eV, against 0.12 eV for guessing no preference. Arsenic was tested only against Ge, and the values on Si are means over two ordered alloys, of which that with 25% Ge gave P no preference. No measurement tested the segregation energies to the interface itself, the shifts, the offsets, any interstitial, any other dopant or host, or any other sort of junction.", "numerical_checks": "In 13 cases at such junctions, r²SCAN single points in VASP came within 0.02 eV of our DFT code's for one segregation energy each and any shift, and a finer k-mesh moved those by up to 0.02 eV. A longer search found no lower site for that energy. In eight more, with Li, Na, Cu, Br, Tl, Pb, Sc and Cd, r²SCAN in VASP came within 0.03 eV.", "limits": "This is one ordered interface at 0 K, with one dopant atom in each cell. It has no steps, dislocations, vacancies, clusters or second phases, which can dominate a real sample, and nothing tests whether so much of the dopant would dissolve.", "interface": "Calculated figures here are r²SCAN's, unless another method is named. The cell is a coherent (111) superlattice of 28 Å of Si and 29 Å of Si₀.₅Ge₀.₅, in the diamond structure, at r²SCAN's lattice constant of Si (a = 5.444 Å). The Si₀.₅Ge₀.₅ is compressed by 1.9% in the plane. The Si₀.₅Ge₀.₅ is an ordered stand-in for the random alloy, in which every atom has two Ge and two Si neighbours. The interfaces lie between bilayers. The atoms and the period were relaxed in r²SCAN from the ideal lattice's sites. No intermixed or stepped interface was tried, and there are no dislocations.", "definitions": "The segregation energy is that of the cell with In on the lowest site found at the interface, less that with it on the lowest found in one side's interior, both in place of Ge or Si. It is negative where the dopant prefers the interface, which reaches from about 4.5 Å under the boundary to 3.2 Å over it. The boundary is the height at which Si, below, meets Si₀.₅Ge₀.₅. The energies in sites count from that lowest site at the interface. Every cell is neutral and has one dopant, so in an interior too the dopants form a sheet. Its carriers can pass to the other side, 1 to 2 nm away, so that reference isn't a bulk crystal's at a set Fermi level. The shift is the rise that the dopant gives to the bands of Si₀.₅Ge₀.₅ against those of Si, from the electrostatic potential at each side's deep atoms, followed along its slope to the boundary. Only one of the cell's two interfaces is doped. An offset is the edge of Si₀.₅Ge₀.₅ less that of Si. In was also tried as an interstitial, with DFT only where the potential put that near the lowest. Sites that replace different atoms are compared at the chemical potentials that the crystals Si and SiGe set.", "warnings": ["The alloy is one ordered arrangement. In r²SCAN two such alloys on Si departed from a steady trend with Ge by about 0.1 eV in the conduction offset and 0.06 eV in donors' energies, so smaller values needn't have a random alloy's sign."], "dopant_density_in_1e14_per_cm2": 1.95, "segregation_energy_eV": {"from the interior of Si": {"r2SCAN": -0.23, "HSE06": -0.28}, "from the interior of Si₀.₅Ge₀.₅": {"r2SCAN": 0.04, "HSE06": 0.02}}, "band_offset_shift_eV": {"r2SCAN": null, "HSE06": null}, "lowest_site_at_the_interface": {"relaxed_in": "r2SCAN", "place": "the second atomic layer of Si₀.₅Ge₀.₅", "sort": "in place of Si", "height_over_the_boundary_A": 2.2, "neighbours": "2 Si at 2.50 Å and 2 Ge at 2.56 Å", "replaces_atom": 77}, "partition_energy_eV": {"inside Si₀.₅Ge₀.₅ less inside Si": {"r2SCAN": -0.27, "HSE06": -0.31}}, "band_offsets_eV": {"r2SCAN": {"clean": {"valence": 0.41, "conduction": 0.07}}, "HSE06": {"clean": {"valence": 0.45, "conduction": 0.04}}}, "at_a_lower_density_in_r2SCAN": {"dopant_density_in_1e14_per_cm2": 0.65, "segregation_energy_eV": {"from the interior of Si": -0.18, "from the interior of Si₀.₅Ge₀.₅": 0.06}, "band_offset_shift_eV": null, "neighbours_at_the_interface": "2 Si at 2.50 to 2.51 Å and 2 Ge at 2.54 Å"}, "sites": [{"relaxed_in": "r2SCAN", "place": "the interior of Si", "sort": "in place of Si", "height_over_the_boundary_A": -14.6, "neighbours": "4 Si at 2.51 to 2.53 Å", "replaces_atom": 33, "counts_as_the_interface": false, "energy_eV": {"r2SCAN": 0.23, "HSE06": 0.28}}, {"relaxed_in": "r2SCAN", "place": "the sixth atomic layer of Si", "sort": "in place of Si", "height_over_the_boundary_A": -8.3, "neighbours": "4 Si at 2.51 to 2.53 Å", "replaces_atom": 49, "counts_as_the_interface": false, "energy_eV": {"r2SCAN": 0.23}}, {"relaxed_in": "r2SCAN", "place": "the third atomic layer of Si", "sort": "in place of Si", "height_over_the_boundary_A": -4.3, "neighbours": "4 Si at 2.51 to 2.53 Å", "replaces_atom": 62, "counts_as_the_interface": true, "energy_eV": {"r2SCAN": 0.21}, "band_offset_shift_eV": {"r2SCAN": null}}, {"relaxed_in": "r2SCAN", "place": "the first atomic layer of Si", "sort": "in place of Si", "height_over_the_boundary_A": -1.1, "neighbours": "3 Si at 2.51 to 2.52 Å and 1 Ge at 2.54 Å", "replaces_atom": 71, "counts_as_the_interface": true, "energy_eV": {"r2SCAN": 0.14}, "band_offset_shift_eV": {"r2SCAN": null}}, {"relaxed_in": "r2SCAN", "place": "the first atomic layer of Si₀.₅Ge₀.₅", "sort": "in place of Si", "height_over_the_boundary_A": 1.1, "neighbours": "2 Si at 2.50 to 2.51 Å and 2 Ge at 2.55 Å", "replaces_atom": 73, "counts_as_the_interface": true, "energy_eV": {"r2SCAN": 0.03}, "band_offset_shift_eV": {"r2SCAN": null}}, {"relaxed_in": "r2SCAN", "place": "the first atomic layer of Si₀.₅Ge₀.₅", "sort": "in place of Ge", "height_over_the_boundary_A": 1.1, "neighbours": "2 Si at 2.50 to 2.51 Å and 2 Ge at 2.54 to 2.56 Å", "replaces_atom": 75, "counts_as_the_interface": true, "energy_eV": {"r2SCAN": 0.04}, "band_offset_shift_eV": {"r2SCAN": null}}, {"relaxed_in": "r2SCAN", "place": "the second atomic layer of Si₀.₅Ge₀.₅", "sort": "in place of Ge", "height_over_the_boundary_A": 2.2, "neighbours": "2 Si at 2.50 to 2.51 Å and 2 Ge at 2.55 to 2.56 Å", "replaces_atom": 79, "counts_as_the_interface": true, "energy_eV": {"r2SCAN": 0.02, "HSE06": 0.05}, "band_offset_shift_eV": {"r2SCAN": null, "HSE06": null}}, {"relaxed_in": "r2SCAN", "place": "the second atomic layer of Si₀.₅Ge₀.₅", "sort": "in place of Si", "height_over_the_boundary_A": 2.2, "neighbours": "2 Si at 2.50 Å and 2 Ge at 2.56 Å", "replaces_atom": 77, "counts_as_the_interface": true, "energy_eV": {"r2SCAN": 0.0, "HSE06": 0.0}, "band_offset_shift_eV": {"r2SCAN": null, "HSE06": null}}, {"relaxed_in": "r2SCAN", "place": "the interior of Si₀.₅Ge₀.₅", "sort": "in place of Si", "height_over_the_boundary_A": 14.0, "neighbours": "2 Si at 2.50 to 2.51 Å and 2 Ge at 2.54 to 2.56 Å", "replaces_atom": 105, "counts_as_the_interface": false, "energy_eV": {"r2SCAN": -0.04, "HSE06": -0.02}}, {"relaxed_in": "r2SCAN", "place": "the interior of Si₀.₅Ge₀.₅", "sort": "in place of Ge", "height_over_the_boundary_A": 14.0, "neighbours": "2 Si at 2.50 to 2.52 Å and 2 Ge at 2.54 to 2.55 Å", "replaces_atom": 106, "counts_as_the_interface": false, "energy_eV": {"r2SCAN": -0.01}}], "change_in_an_electrons_potential_energy": {"about": "In r²SCAN, with the dopant on that lowest site: the median over the other atoms in slices of 4 Å, against the deep atoms of Si.", "height_over_the_boundary_A": [-27, -22, -17, -14, -10, -6, -2, 2, 6, 10, 15, 18, 22, 26], "eV": [-0.01, -0.01, 0.0, 0.0, 0.0, 0.01, -0.01, 0.0, 0.04, 0.02, 0.0, -0.01, -0.02, -0.02]}, "why_null": ["For r²SCAN's shift, HSE06's shift, the lower density's shift and a shift in sites: the doped cell has a partly filled band or bent bands, so that the shift depends on where it's read."], "structures": {"about": "Cartesian positions in Å, both relaxed in r²SCAN. The doped one has the lowest site at the interface, and began from PET-MAD's relaxed structure. Atoms count from 1.", "cell": [[7.6995, 0.0, 0.0], [-3.8497, 6.668, 0.0], [0.0, 0.0, 57.3353]], "boundary_z": 27.82, "clean": ["Si 3.849 0.006 0.681", "Si -1.934 3.334 0.719", "Si 1.935 3.334 0.684", "Si 0.000 -0.005 0.722", "Si 0.005 2.226 1.476", "Si -1.918 5.559 1.490", "Si 1.918 5.554 1.479", "Si 3.846 2.219 1.494", "Si 0.002 2.225 3.837", "Si -1.921 5.558 3.847", "Si 1.920 5.555 3.838", "Si 3.847 2.220 3.849", "Si 1.923 1.111 4.634", "Si 5.777 1.110 4.624", "Si 3.849 4.446 4.624", "Si 0.001 4.444 4.634", "Si 1.923 1.111 6.990", "Si 5.776 1.111 6.983", "Si 3.849 4.446 6.983", "Si 0.000 4.444 6.989", "Si 3.850 0.000 7.771", "Si -1.926 3.333 7.771", "Si 1.926 3.334 7.774", "Si -0.001 -0.001 7.773", "Si 3.849 0.000 10.129", "Si -1.926 3.333 10.129", "Si 1.925 3.334 10.131", "Si -0.001 -0.001 10.130", "Si -0.001 2.222 10.915", "Si -1.925 5.556 10.915", "Si 1.924 5.556 10.916", "Si 3.849 2.222 10.916", "Si -0.001 2.222 13.273", "Si -1.926 5.556 13.273", "Si 1.924 5.556 13.273", "Si 3.849 2.222 13.273", "Si 1.924 1.111 14.059", "Si 5.774 1.111 14.059", "Si 3.849 4.445 14.059", "Si -0.001 4.445 14.059", "Si 1.924 1.111 16.417", "Si 5.773 1.111 16.415", "Si 3.848 4.445 16.417", "Si -0.001 4.445 16.416", "Si 3.849 -0.001 17.203", "Si -1.925 3.333 17.201", "Si 1.923 3.334 17.203", "Si -0.002 0.000 17.202", "Si 3.849 -0.001 19.561", "Si -1.926 3.333 19.558", "Si 1.922 3.334 19.561", "Si -0.003 0.000 19.558", "Si -0.002 2.221 20.348", "Si -1.928 5.556 20.342", "Si 1.925 5.556 20.349", "Si 3.849 2.223 20.343", "Si -0.003 2.221 22.707", "Si -1.929 5.556 22.698", "Si 1.925 5.557 22.708", "Si 3.849 2.224 22.698", "Si 1.928 1.109 23.485", "Si 5.769 1.112 23.493", "Si 3.851 4.442 23.494", "Si -0.004 4.447 23.483", "Si 1.929 1.109 25.842", "Si 5.766 1.114 25.853", "Si 3.852 4.442 25.856", "Si -0.006 4.449 25.838", "Si 3.848 -0.005 26.650", "Si -1.917 3.334 26.647", "Si 1.914 3.334 26.613", "Si -0.001 0.005 26.610", "Si 3.831 -0.016 29.013", "Si -1.897 3.345 29.009", "Ge 1.891 3.325 29.007", "Ge 0.019 0.018 29.002", "Si -0.025 2.229 29.863", "Si -1.913 5.544 29.814", "Ge 1.910 5.573 29.867", "Ge 3.872 2.216 29.812", "Si -0.023 2.210 32.226", "Ge -1.953 5.546 32.211", "Si 1.948 5.569 32.261", "Ge 3.871 2.238 32.247", "Ge 1.904 1.124 33.081", "Si 5.791 1.102 33.052", "Si 3.832 4.455 33.085", "Ge 0.017 4.436 33.043", "Si 1.944 1.122 35.480", "Ge 5.750 1.103 35.447", "Si 3.831 4.435 35.451", "Ge 0.018 4.459 35.477", "Si 3.830 0.011 36.308", "Ge -1.947 3.348 36.316", "Si 1.943 3.324 36.272", "Ge 0.019 -0.010 36.275", "Si 3.829 -0.010 38.675", "Si -1.906 3.345 38.712", "Ge 1.901 3.325 38.669", "Ge 0.019 0.013 38.708", "Si -0.018 2.234 39.535", "Si -1.905 5.547 39.502", "Ge 1.901 5.570 39.541", "Ge 3.868 2.212 39.504", "Si -0.020 2.213 41.903", "Ge -1.947 5.548 41.898", "Si 1.943 5.567 41.938", "Ge 3.868 2.235 41.936", "Ge 1.901 1.125 42.769", "Si 5.795 1.101 42.729", "Si 3.832 4.457 42.762", "Ge 0.018 4.434 42.732", "Si 1.943 1.122 45.165", "Ge 5.753 1.102 45.126", "Si 3.831 4.436 45.129", "Ge 0.019 4.457 45.165", "Si 3.831 0.012 45.989", "Ge -1.949 3.347 45.998", "Si 1.946 3.323 45.955", "Ge 0.019 -0.012 45.961", "Si 3.830 -0.009 48.356", "Si -1.907 3.344 48.395", "Ge 1.905 3.324 48.351", "Ge 0.020 0.011 48.393", "Si -0.016 2.235 49.214", "Si -1.903 5.546 49.187", "Ge 1.900 5.569 49.220", "Ge 3.868 2.210 49.191", "Si -0.018 2.214 51.580", "Ge -1.943 5.547 51.586", "Si 1.942 5.566 51.615", "Ge 3.868 2.233 51.625", "Ge 1.897 1.125 52.456", "Si 5.800 1.098 52.406", "Si 3.830 4.459 52.439", "Ge 0.023 4.431 52.422", "Si 1.938 1.123 54.853", "Ge 5.762 1.098 54.800", "Si 3.825 4.440 54.803", "Ge 0.024 4.452 54.857", "Si 3.834 0.016 55.653", "Ge -1.958 3.345 55.661", "Si 1.955 3.322 55.658", "Ge 0.020 -0.018 55.666"], "doped": ["Si 3.850 0.003 0.676", "Si -1.933 3.332 0.713", "Si 1.936 3.331 0.679", "Si 0.001 -0.008 0.717", "Si 0.006 2.224 1.466", "Si -1.917 5.556 1.481", "Si 1.920 5.552 1.469", "Si 3.848 2.216 1.485", "Si 0.005 2.223 3.823", "Si -1.918 5.556 3.833", "Si 1.923 5.553 3.824", "Si 3.849 2.218 3.835", "Si 1.925 1.109 4.615", "Si 5.780 1.108 4.605", "Si 3.852 4.444 4.604", "Si 0.004 4.441 4.615", "Si 1.927 1.109 6.966", "Si 5.779 1.109 6.959", "Si 3.852 4.444 6.958", "Si 0.004 4.442 6.966", "Si 3.854 -0.002 7.743", "Si -1.923 3.331 7.742", "Si 1.930 3.332 7.745", "Si 0.003 -0.003 7.744", "Si 3.854 -0.002 10.097", "Si -1.922 3.332 10.095", "Si 1.930 3.332 10.097", "Si 0.004 -0.003 10.097", "Si 0.004 2.220 10.874", "Si -1.920 5.554 10.878", "Si 1.929 5.554 10.879", "Si 3.854 2.221 10.879", "Si 0.005 2.221 13.226", "Si -1.921 5.555 13.231", "Si 1.930 5.555 13.232", "Si 3.854 2.222 13.232", "Si 1.929 1.110 14.011", "Si 5.781 1.110 14.010", "Si 3.855 4.443 14.016", "Si 0.005 4.442 14.010", "Si 1.928 1.111 16.364", "Si 5.781 1.111 16.361", "Si 3.855 4.444 16.370", "Si 0.005 4.442 16.362", "Si 3.856 -0.002 17.135", "Si -1.917 3.332 17.148", "Si 1.929 3.333 17.151", "Si 0.005 0.000 17.149", "Si 3.857 -0.002 19.483", "Si -1.916 3.332 19.501", "Si 1.928 3.333 19.506", "Si 0.005 0.002 19.503", "Si 0.005 2.221 20.297", "Si -1.914 5.559 20.270", "Si 1.926 5.560 20.280", "Si 3.857 2.215 20.271", "Si 0.005 2.222 22.656", "Si -1.912 5.561 22.620", "Si 1.925 5.562 22.633", "Si 3.858 2.214 22.621", "Si 1.939 1.108 23.425", "Si 5.774 1.112 23.438", "Si 3.860 4.442 23.368", "Si 0.003 4.451 23.426", "Si 1.941 1.108 25.784", "Si 5.771 1.115 25.801", "Si 3.863 4.441 25.702", "Si 0.000 4.454 25.784", "Si 3.855 -0.004 26.611", "Si -1.936 3.351 26.561", "Si 1.947 3.351 26.518", "Si 0.006 -0.023 26.516", "Si 3.829 -0.011 28.981", "Si -1.987 3.408 28.897", "Ge 1.974 3.360 28.887", "Ge 0.040 -0.075 28.883", "In -0.056 2.237 29.969", "Si -1.916 5.539 29.794", "Ge 1.911 5.579 29.862", "Ge 3.879 2.225 29.795", "Si -0.016 2.200 32.468", "Ge -1.952 5.542 32.213", "Si 1.949 5.570 32.278", "Ge 3.874 2.237 32.251", "Ge 1.942 1.099 33.162", "Si 5.765 1.088 33.137", "Si 3.834 4.454 33.100", "Ge 0.015 4.463 33.122", "Si 1.969 1.106 35.553", "Ge 5.713 1.085 35.523", "Si 3.829 4.435 35.474", "Ge 0.015 4.488 35.550", "Si 3.823 0.009 36.436", "Ge -1.952 3.347 36.351", "Si 1.942 3.325 36.305", "Ge 0.014 -0.011 36.306", "Si 3.827 -0.012 38.777", "Si -1.911 3.346 38.749", "Ge 1.902 3.324 38.704", "Ge 0.017 0.009 38.741", "Si -0.021 2.234 39.565", "Si -1.918 5.541 39.558", "Ge 1.910 5.563 39.594", "Ge 3.865 2.220 39.557", "Si -0.022 2.212 41.932", "Ge -1.957 5.542 41.947", "Si 1.947 5.563 41.984", "Ge 3.866 2.239 41.983", "Ge 1.897 1.124 42.802", "Si 5.793 1.100 42.763", "Si 3.828 4.455 42.817", "Ge 0.016 4.431 42.765", "Si 1.941 1.120 45.194", "Ge 5.752 1.100 45.156", "Si 3.828 4.434 45.174", "Ge 0.017 4.454 45.194", "Si 3.829 0.010 46.013", "Ge -1.949 3.344 46.028", "Si 1.942 3.320 45.987", "Ge 0.018 -0.011 45.992", "Si 3.828 -0.011 48.377", "Si -1.907 3.342 48.420", "Ge 1.902 3.320 48.377", "Ge 0.019 0.010 48.418", "Si -0.018 2.233 49.237", "Si -1.904 5.544 49.207", "Ge 1.898 5.567 49.238", "Ge 3.867 2.207 49.210", "Si -0.019 2.212 51.597", "Ge -1.943 5.544 51.600", "Si 1.941 5.564 51.628", "Ge 3.868 2.230 51.639", "Ge 1.897 1.122 52.466", "Si 5.799 1.096 52.417", "Si 3.829 4.457 52.448", "Ge 0.022 4.429 52.433", "Si 1.938 1.120 54.858", "Ge 5.762 1.095 54.806", "Si 3.825 4.438 54.806", "Ge 0.024 4.450 54.862", "Si 3.834 0.014 55.654", "Ge -1.958 3.343 55.660", "Si 1.956 3.320 55.658", "Ge 0.021 -0.020 55.666"]}, "run_times": ["r²SCAN relaxation in our DFT code, 32 runs (144 atoms): 90 to 298 s each on 16 vCPUs (AMD EPYC, Intel Xeon).", "search of the dopant's sites with the learned potential PET-MAD (144 atoms): 332 s on 16 vCPUs (Intel Xeon).", "r²SCAN single point in our DFT code, 22 runs (2 to 144 atoms): 4 to 266 s each on 16 vCPUs (AMD EPYC).", "r²SCAN single point in our DFT code, 11 runs (144 atoms): 152 to 306 s each on 32 vCPUs (AMD EPYC).", "HSE06 single point in our DFT code, 5 runs (144 atoms): 124 to 179 s each on 32 vCPUs (AMD EPYC).", "HSE06 single point in our DFT code, 7 runs (2 to 144 atoms): 7 to 127 s each on 16 vCPUs (AMD EPYC).", "r²SCAN relaxation in our DFT code, 4 runs (432 atoms): 217 to 354 s each on 32 vCPUs (AMD EPYC).", "r²SCAN single point in our DFT code, 4 runs (432 atoms): 240 to 1,171 s each on 60 vCPUs (Intel Xeon).", "r²SCAN band edges of a bulk crystal in our DFT code, 4 runs (2 to 8 atoms): 4 to 33 s each on 16 vCPUs (AMD EPYC).", "HSE06 band edges of a bulk crystal in our DFT code, 2 runs (2 to 8 atoms): 6 to 48 s each on 16 vCPUs (AMD EPYC)."]}